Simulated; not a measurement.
{"formula": "PbBiFeTiO6", "space_group": "Imm2", "property": "magnetocrystalline anisotropy and orbital moments", "method": {"name": "r²SCAN with spin–orbit coupling, in the projected form, by second variation", "program": "dft", "known_error": "On insulators with first-row d³ or high-spin d⁵ ions in our tests, it missed the measured anisotropy by up to 0.35 meV per magnetic atom. On eight of those in the DFT code, second variation missed by up to 0.13 meV, which was half of that crystal's measured value, and gave the wrong sign for one with a tiny anisotropy. r²SCAN has no unique form for spins that can tilt. On 60 random magnets with small cells, in the DFT code but with older PAW data and coarser k-meshes, the spin–orbit part in its multicollinear form, which we trust less, differed from the projected form's by a median of 21%, and had the other sign for 6. In the projected form, second variation came within 10% of self-consistent runs for 56 of the 58 of those that had both."}, "notes": ["With so heavy an element, second variation can be a third off a self-consistent result.", "The anisotropy is for 0 K, and includes the dipolar energy. We haven't tested the orbital moments against measurements.", "An element's sites are numbered as they come in the structure.", "The remaining notes are on the crystal's structure and ground state.", "In our tests on oxides, the gap in r²SCAN with a U missed measured ones by 0.5 eV on average, and was about as often too wide as too narrow.", "With spin–orbit coupling a gap in r²SCAN+U is usually too narrow, so it needn't be nearer the real one than the gap without.", "r²SCAN+U can choose the wrong magnetic order, or give one to a crystal that really has none."], "caution": "Some of these results are doubtful; see the notes after them.", "structure": {"cell": {"a": 5.389, "b": 5.4, "c": 9.185}, "sites": [["Pb", "2a", 0, 0, 0], ["Bi", "2a", 0, 0, 0.4675], ["Fe", "2b", 0, 0.5, 0.2565], ["Ti", "2b", 0, 0.5, 0.774], ["O", "2b", 0, 0.5, 0.0576], ["O", "2b", 0, 0.5, 0.5841], ["O", "8e", 0.2444, 0.2447, 0.327]], "relaxed_in": "r²SCAN+U (U = 2.5 eV on Fe and 1.4 eV on Ti)", "starting_structure": "a calculated one from the Materials Project"}, "values": {"anisotropy_constant_MJ_per_m3": 0.049, "anisotropy_energy_meV_per_magnetic_atom": 0.041, "easy_axis": "b", "hard_axis": "c", "direction_is_clear_of_the_known_error": false, "orbital_moments_μB": {"spins along b": {"Fe": 0.019, "O1": 0.003}, "spins along a": {"Fe": 0.019, "O1": 0.003}}}, "ground_state": {"method": "r²SCAN+U", "program": "dft", "energy_above_hull_meV_per_atom": 19, "magnetic_order": "antiferromagnetic"}, "notes_on_the_results": {"notes": ["In the calculated order, spins are parallel out to 5.39 Å, and opposed in all of the Fe–Fe pairs at 5.97 Å and in none at 7.63 Å. The real crystal's pattern can be another.", "Spin–orbit coupling is added to the collinear state by second variation. In r²SCAN the spin moments within atomic spheres are Fe ±3.66, Ti ±0.04, O1 ±0.28, O3 ±0.09 μB. This calculation leaves out the U, so its moments and gap differ from the ground state's. Without spin–orbit coupling, and on a rough k-mesh, the gap is about 1.6 eV.", "The easiest direction comes out as b. Spins along a cost 0.041 meV per magnetic atom more, and along c, the hardest, 0.783. The barrier between the first two is K = 0.049 MJ/m³, to within about 0.005 from the k-points and their smearing. K is less than semilocal functionals usually miss by in an insulator, so which direction is easier isn't settled.", "In meV per magnetic atom, the energy along a less that along b is made of +0.0391 from spin–orbit coupling in second variation and +0.0018 from the dipolar fields between the atoms (without a sample's shape). Half the change in each element's spin–orbit energy is Pb −0.0161, Bi +0.0806, Fe −0.0120, Ti −0.0009, O −0.0046. That splits what two elements cause together equally between them, and would add up to the first part if second order were exact.", "Orbital moments are means over a site's atoms, projected on orthogonalised (Löwdin) atomic orbitals, in second variation, and positive where parallel to the atom's spin.", "The dipolar part is summed over the spin density of the run without spin–orbit coupling. It leaves out each atom's field on itself, taking an atom to be all the points that lie nearest to it. With touching spheres as the atoms, it would be −0.0011 meV per magnetic atom, in place of +0.0018.", "In its projected form, r²SCAN sees the spin density only along the direction that is being tested, so a tilt of the spins away from that direction has no exchange field.", "The finest k-mesh has 432 points, with a smearing of 0.05 eV. The directions are compared by their free energies at that smearing. The PAW data and the cutoff, of 594 eV, are the defaults of the DFT code."]}, "run_times": {"this_property": ["r²SCAN single point (20 atoms, 54 k-points, spin-polarised): 32 s on 4 vCPUs (Intel Xeon).", "NumPy and SciPy, dipolar sum over the spin density: 16 s on 4 vCPUs (Intel Xeon).", "r²SCAN single point with force-theorem magnetic anisotropy, continued from the converged state (20 atoms, 54 k-points, 432-point k-mesh for the non-self-consistent bands, spin-polarised): 5.2 min on 4 vCPUs (Intel Xeon).", "Together these used 24 vCPU-minutes."]}}